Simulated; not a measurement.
{"formula": "C2H5NaO6P2Zn", "space_group": "P2_1/c", "property": "Bader charges", "method": {"name": "r²SCAN+rVV10, with Bader's analysis of the density", "program": "our DFT code", "known_error": "In our tests on over 100 crystals, our DFT code's and VASP's mean charges of an element differed by 0.01 e in the median, and by about 0.3 e at most, in perchlorates, where our DFT code's match a calculation with all the electrons."}, "notes": ["Sites are numbered by element in the order of the structure's list, and are given only where an element's atoms differ by 0.05 e or more.", "A Bader charge is not an oxidation state: in a salt it's usually smaller, and in an alloy it also counts how the atoms share the space.", "Our own script averages the atoms' charges, and gives any maximum of the density on a bond between two like atoms of a non-metal or metalloid to those atoms.", "The remaining notes are on the crystal's structure and ground state.", "The gap in r²SCAN+rVV10 is typically 20 to 30% too narrow, by our tests."], "structure": {"cell": {"a": 5.235, "b": 16.1, "c": 9.866, "beta": 120.79}, "sites": [["Na", "4e", 0.2431, 0.1501, 0.3197], ["Zn", "4e", 0.4801, 0.6882, 0.3931], ["H", "4e", 0.0944, 0.5623, 0.5933], ["H", "4e", 0.2216, 0.6097, 0.7775], ["H", "4e", 0.2348, 0.5122, 0.9753], ["H", "4e", 0.2665, 0.1233, 0.675], ["H", "4e", 0.3825, 0.093, 0.869], ["C", "4e", 0.2525, 0.6078, 0.6759], ["C", "4e", 0.4265, 0.0842, 0.7727], ["P", "4e", 0.1563, 0.7082, 0.5811], ["P", "4e", 0.3345, 0.5231, 0.2192], ["O", "4e", 0.0152, 0.5382, 0.1723], ["O", "4e", 0.1478, 0.2355, 0.9459], ["O", "4e", 0.1476, 0.7005, 0.4231], ["O", "4e", 0.3802, 0.5425, 0.0753], ["O", "4e", 0.3987, 0.7309, 0.19], ["O", "4e", 0.4336, 0.0756, 0.1447]], "relaxed_in": "r²SCAN+rVV10", "starting_structure": "a measured one from the Crystallography Open Database"}, "values": {"mean_charges_e": {"Na": 0.9, "Zn": 1.38, "H": 0.18, "C": -0.68, "P": 3.66, "O": -1.52}, "charges_of_unlike_sites_e": {"H1": 0.08, "H2": 0.05, "H3": 0.66, "H4": 0.06, "H5": 0.04, "O1": -1.55, "O2": -1.52, "O3": -1.52, "O4": -1.48, "O5": -1.53, "O6": -1.52}, "mean_basin_volumes_Å3": {"Na": 8.6, "Zn": 10.7, "H": 5.5, "C": 10.5, "P": 3.4, "O": 17.1}}, "ground_state": {"method": "r²SCAN+rVV10", "program": "our DFT code", "energy_above_hull_meV_per_atom": 30, "magnetic_order": "none"}, "run_times": {"this_property": ["Our DFT code, r²SCAN+rVV10 single point with Bader charges (68 atoms, 56 k-points): 49 s on 16 vCPUs (AMD EPYC)."]}}